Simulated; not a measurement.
{"material": "amorphous Ta₆₉La₃₁ oxide", "family": "amorphous high-κ oxides", "design": {"base": "Ta", "second": "La", "second_percent": 31, "third": null, "third_percent": 0, "fourth": null, "fourth_percent": 0, "nitrogen": 0}, "nominal_atomic_percent": {"La": 9.72, "O": 68.65, "Ta": 21.63}, "method": "The learned potential PET-MAD-S 1.6 cooled 6 melts of about 102 atoms (starting temperature 4300 to 4500 K) at 95 to 99 K/ps, with its pressure corrected to DFT's, to 45% of their starting temperature, and then to 300 K in a few ps. r²SCAN+rVV10 then relaxed each glass's atoms and volume at 0 K. Springs kept the hot anions from pairing. So fast a quench leaves more disorder than a real glass has, and the composition may really crystallise or unmix. VASP then calculated the cells in r²SCAN+rVV10 at one k-point, without spin. A cell counts as relaxed if no force is over 0.15 eV/Å. A learned potential proposes how the ions follow a strain or a field, and directions in which it slides are pinned. That can leave one cell's modulus a fifth too high. The moduli are Voigt's averages, an upper bound. Neighbours are counted within 1.32 times the cation's usual distance to its three nearest anions, and their means are over the cations. The mean bond length averages each kind of bond's median. The formation energy is from the elements' crystals and molecules, whose runs had their own cutoff and k-meshes, with no correction. The electrons' responses are plain r²SCAN's. The spectrum is of independent electrons on a finer mesh, with the empty bands raised by HSE06's shift. Tauc's line is fitted where α is 30,000 to 200,000 per cm, and no gap is given where it ends well below the cells' lowest transitions. The index is at 633 nm, from ε∞ in a finite field, with that spectrum's dispersion.", "check_against_measurements": {"summary": "Against measurements on dense films and bulk glasses of oxides and oxynitrides, this method's mean error, and its root-mean-square error in a change, were: density 1% low and 5% (45 cases); Young's modulus 18% low and 21% (29 cases); index 1% high and 3% (34 cases); dielectric constant κ 3% low and 37% (76 cases); Tauc gap 13% low and 23% (31 cases, and 1 with no value). Over amorphous materials of all sorts, they were 1% high and 2% for 50 bond lengths, and 1% high and 13% for 53 coordination numbers. No formation energy or thermal conductivity was compared.", "properties": {"density": {"bar": "met", "least_change_taken_as_resolved": "12%"}, "Young's modulus": {"bar": "missed, with an error in a change of 21% (23% among films), against a bar of 11% and 64% for predicting no change", "least_change_taken_as_resolved": "26%"}, "refractive index": {"bar": "missed, with an error in a change of 4.1% among films, against a bar of 3.5% and 19% for predicting no change", "least_change_taken_as_resolved": "7%"}, "dielectric constant κ": {"bar": "missed, with an error in a change of 37% (45% among films), against a bar of 15% and 90% for predicting no change", "least_change_taken_as_resolved": "57%"}, "Tauc gap": {"bar": "missed, with an error in a change of 23%, against a bar of 9% and 39% for predicting no change", "least_change_taken_as_resolved": "26%"}, "mean bond length": {"bar": "missed, with an error in a change of 2.7% among films, against a bar of 2% and 22% for predicting no change", "least_change_taken_as_resolved": "4%"}, "mean coordination number": {"bar": "missed, with an error in a change of 13% (15% among films), against a bar of 10% and 69% for predicting no change", "least_change_taken_as_resolved": "17%"}}}, "known_limit": "In the comparison with measurements, five of nine films with much La or Zr had a calculated κ of 1.6 to 1.8 times the measured one, though two of LaLuO₃ had a third too little. So a rise in κ that comes from adding either may not be real.", "density_g_per_cm3": {"mean": 7.369, "standard_error": 0.137, "cells": 6}, "youngs_modulus_gpa": {"mean": 85.733, "standard_error": 8.851, "cells": 5}, "refractive_index": {"mean": 2.054, "standard_error": 0.025, "cells": 4}, "static_dielectric_constant": {"mean": 18.866, "standard_error": 1.109, "cells": 4}, "tauc_gap_ev": {"mean": 4.932, "standard_error": 0.046, "cells": 4}, "mean_coordination": {"mean": 6.318, "standard_error": 0.092, "cells": 6}, "mean_bond_length_angstrom": {"mean": 2.172, "standard_error": 0.006, "cells": 6}, "formation_energy_ev_per_atom": {"mean": -3.287, "standard_error": 0.008, "cells": 6}, "reuss_lower_bound_on_youngs_modulus_gpa": 75.162, "neighbours": {"La": {"O": {"number": 7.6, "median_distance_angstrom": 2.511}}, "O": {"La": {"number": 1.086, "median_distance_angstrom": 2.511}, "Ta": {"number": 1.802, "median_distance_angstrom": 1.967}}, "Ta": {"O": {"number": 5.735, "median_distance_angstrom": 1.967}}}, "spectrum": {"note": "Near and below the gap it includes the defect states that so fast a quench leaves.", "photon_energy_ev": [3.9, 4.4, 4.9, 5.4, 5.9, 6.4, 6.9, 7.4, 7.9], "epsilon_2": [0.0, 0.0, 0.031, 0.475, 1.778, 3.769, 5.148, 5.354, 4.997]}, "notes_on_the_results": {"remarks": ["Cell 1 gave no elastic constants. They came out unstable, which this method's noise can cause.", "HSE06's highest filled and lowest empty levels at Γ, which may be a defect's, lie 4.80, 5.14, 4.79, 4.69 eV apart in the cells. It puts the six levels on each side of the gap 1.07 eV further apart, on average, than r²SCAN does.", "Tauc's line is fitted to the cells' mean r²SCAN spectrum of independent electrons, raised by that much, where α is 30,000 to 200,000 cm⁻¹. α first reaches 10,000 cm⁻¹ at 5.10 eV and 100,000 cm⁻¹ at 5.65 eV.", "The cells' own indices are 2.096, 1.982, 2.077, 2.060, and those cells' mean density is 7.276 g/cm³."]}, "run_times": ["melt and quench on the learned potential PET-MAD-S 1.6 (with VASP's single points, to correct its pressure), 6 runs (102 atoms): 4,970 to 8,666 s each on 4 vCPUs (AMD EPYC, Intel Xeon).", "r²SCAN+rVV10 relaxation in VASP, 6 runs (102 atoms): 868 to 3,652 s each on 16 vCPUs (AMD EPYC, Intel Xeon).", "r²SCAN response to a field in VASP, 4 runs (102 atoms): 2,252 to 4,340 s each on 16 vCPUs (AMD EPYC, Intel Xeon).", "r²SCAN+rVV10 force constants in VASP, 4 runs (102 atoms): 817 to 1,927 s each on 16 vCPUs (AMD EPYC).", "r²SCAN+rVV10 elastic constants in VASP, with no result: 1,666 s on 16 vCPUs (AMD EPYC).", "HSE06 levels in VASP, 4 runs (102 atoms): 387 to 730 s each on 16 vCPUs (AMD EPYC).", "r²SCAN optical spectrum in VASP, 4 runs (102 atoms): 816 to 1,648 s each on 16 vCPUs (AMD EPYC, Intel Xeon).", "r²SCAN+rVV10 elastic constants in VASP, 5 runs (102 atoms): 1,815 to 3,000 s each on 16 vCPUs (AMD EPYC)."]}